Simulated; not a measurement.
{"formula": "Ba2CaTe3", "space_group": "P-3m1", "property": "point defect", "of": {"defect": "F on Te's site", "site": ["Te", "2d", "1/3", "2/3", 0.8551]}, "method": {"name": "HSE06 supercell at one k-point, with the atoms held where r²SCAN+rVV10 left them after a search in PBEsol, and corrected for its size", "program": "VASP 6.6.1, with our DFT code for the band gap and the permittivities, and pydefect 0.10.1 for the correction"}, "notes": ["Charges from +1 to −1 were calculated, in a supercell of 48 atoms whose images lie 9.6 Å apart. There, at one mean-value k-point, away from Γ, VASP relaxed twelve defect structures with PBEsol, and then, with r²SCAN+rVV10, the best at each charge that the defect held. A relaxation stops, often at its first step in the second functional, once it is predicted to gain under 4 meV more in the first or 8 meV in the second, and that gain is counted. One that runs out of steps may have up to 50 meV left. The size correction (after Kumagai and Oba) uses a static permittivity of 11.4 to 11.5 by axis. Of two sites it is on the one that is lowest at a charge of +1, by 0.50 eV in PBEsol. Its other charges were started only there, and on another site its levels may differ.", "Only the nearest neighbours are listed, so longer bonds may be left out.", "A shallow level's depth isn't the hybrid's own, since the model takes its mass and permittivity from the study in r²SCAN.", "The remaining notes are on the crystal's structure and ground state.", "The gap in r²SCAN+rVV10 is typically 20 to 30% too narrow, by our tests.", "With spin–orbit coupling a gap in r²SCAN+rVV10 is usually too narrow, so it needn't be nearer the real one than the gap without."], "caution": "Some of these results are doubtful; see the notes after them.", "values": {"host_band_gap_eV": 2.18, "stable_charges": [1, 0], "transition_levels": [{"charges": "+1/0", "above_valence_band_eV": 2.14, "below_conduction_band_eV": 0.04, "kind": "shallow donor"}]}, "structure": {"cell": {"a": 4.797, "c": 11.804}, "sites": [["Ba", "2d", "1/3", "2/3", 0.3227], ["Ca", "1a", 0, 0, 0], ["Te", "1b", 0, 0, 0.5], ["Te", "2d", "1/3", "2/3", 0.8551]], "relaxed_in": "r²SCAN+rVV10", "starting_structure": "a calculated one from the Open Quantum Materials Database"}, "ground_state": {"method": "r²SCAN+rVV10", "program": "our DFT code", "energy_above_hull_meV_per_atom": 24, "magnetic_order": "none"}, "notes_on_the_results": {"notes": ["VASP then ran HSE06 on three of the defect's structures and on the perfect cell, with the atoms held. Those are the states that were stable in r²SCAN or might become so, and the hybrid hasn't tested any other charge. The valence-band top is the perfect cell's highest level, moved by r²SCAN's step from its k-point to the true top, and the gap of 2.2 eV is HSE06's by our DFT code. These values leave out spin–orbit coupling, which narrows the ground state's gap by 0.24 eV.", "As the Fermi level rises through the gap, the defect's charge goes from +1 to 0. (+1/0) is shallow: no deeper state of its electron was found, and a hydrogen-like model with a calculated band mass of 0.36 free-electron masses binds it by roughly 0.038 eV. No negative state was found to be stable in the gap (though the crossing (+1/−1) lies only 0.16 eV inside the conduction band).", "Counting from the valence-band top, the study from r²SCAN+rVV10's energies, in the same gap, has (+1/0) shallow, about 0.038 eV from the conduction-band bottom by a hydrogen-like model.", "At a charge of +1, it has 3 Ba at 2.70 Å, where Te had 3 Ca at 3.26 Å and 3 Ba at 3.47 Å (of which 3 Ca are now 4.36 to 4.39 Å away), and lies 1.4 Å off the site.", "At a charge of −1 the extra electrons spread widely from each of the search's usual starting structures that settled in PBEsol, whose conduction band lies too low. So four distorted starting structures were relaxed again at a k-point where that band lies 0.68 eV higher. None gave a settled structure with those electrons localised in the gap. A DX centre isn't ruled out."], "on_the_method": {"known_error": "Twenty donors' levels were 0.13 eV from measured ones on average, but the eight deeper than 0.1 eV were 0.3 off and the worst 1.2."}}, "run_times": {"this_property": ["Our DFT code, r²SCAN single point, 2 runs (6 atoms): 6 s (50 k-points) and 13 s (243 k-points) on 4 vCPUs (AMD EPYC).", "Our DFT code, r²SCAN single point with band energies, 2 runs (6 atoms, 50 k-points): 10 s (bands at 20 k-points) and 15 s (bands at 52 k-points) on 4 vCPUs (AMD EPYC).", "Our DFT code, HSE06 single point with band energies (6 atoms, 50 k-points, bands at 1 k-point): 29 s on 16 vCPUs (AMD EPYC).", "Our DFT code, r²SCAN single point with band energies (6 atoms, 72 k-points, bands at 4 k-points): 6 s on 4 vCPUs (AMD EPYC).", "Our DFT code, r²SCAN DFPT Γ-point phonons, permittivity and Born charges with their ground state (6 atoms, 72 k-points, further k-points of its own for the field's response): 21 s on 16 vCPUs (AMD EPYC).", "pydefect, finite-size charge corrections, 14 runs: 1 to 4 s each on 4 vCPUs, summing to 33 s.", "Its runs, timed or not, include those on the perfect crystal, and the semilocal search for the defect's structures."]}}